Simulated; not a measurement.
{"formula": "Cu2FeCrO4", "space_group": "P-3m1", "property": "electronic permittivity and Born charges", "method": {"name": "HSE06 perturbation theory, with the ions held, on the structure from r²SCAN+U (U = 2.5 eV on Fe and 1 eV on Cr), in its magnetic order", "program": "dft", "known_error": "In our tests of HSE06 on 15 magnetic insulators, beside four in which it gave no value or didn't finish, the electronic permittivity was typically 6% from the measured one, and no crystal's mean error was much over 10%, except in two compounds of Eu, whose values were 20 and 51% too high."}, "notes": ["The indices and the reflectance, at normal incidence, hold well below the gap and above the vibrations, and the polarisability is by Clausius and Mossotti's relation. A single permittivity is a mean over directions, and the single index and the reflectance follow from the mean electronic permittivity. The principal indices are listed lowest first, and the birefringence is their spread.", "Tensors have x along a and y in the plane of a and b, and a Born tensor is that of the atom at its site's listed position, with a row for each direction of the field. An element's sites are numbered in the structure's order.", "The structure's stability wasn't tested in HSE06.", "The remaining notes are on the crystal's structure and ground state.", "r²SCAN binds monovalent Cu in oxides too weakly against divalent Cu and the metal, by about 0.1 eV for each Cu atom in our test against measurement. So it makes Cu₂O unstable against CuO and Cu, though the real one is stable.", "In our tests on oxides, the gap in r²SCAN with a U missed measured ones by 0.5 eV on average, and was about as often too wide as too narrow.", "r²SCAN+U can choose the wrong magnetic order, or give one to a crystal that really has none."], "caution": "Some of these results are doubtful; see the notes after them.", "values": {"electronic_permittivity": 5.92, "refractive_index": 2.43, "principal_refractive_indices": [2.277, 2.508, 2.508], "birefringence": 0.231, "reflectance_below_the_gap": 0.174, "electronic_polarisability_Å3_per_formula_unit": 13.3, "electronic_permittivity_tensor": [[6.29, 0, 0], [0, 6.29, 0], [0, 0, 5.19]], "born_charges_e": [{"site": "Cu", "mean": 0.84, "tensor": [[0.55, 0, 0], [0, 0.55, 0], [0, 0, 1.41]]}, {"site": "Fe", "mean": 3.58, "tensor": [[4.19, 0, 0], [0, 4.19, 0], [0, 0, 2.35]]}, {"site": "Cr", "mean": 3.28, "tensor": [[3.75, 0, 0], [0, 3.75, 0], [0, 0, 2.36]]}, {"site": "O1", "mean": -2.18, "tensor": [[-2.38, 0, 0], [0, -2.38, 0], [0, 0, -1.8]]}, {"site": "O2", "mean": -2.08, "tensor": [[-2.15, 0, 0], [0, -2.15, 0], [0, 0, -1.96]]}]}, "structure": {"cell": {"a": 3.012, "c": 11.391}, "sites": [["Cu", "2d", "1/3", "2/3", 0.2522], ["Fe", "1a", 0, 0, 0], ["Cr", "1b", 0, 0, 0.5], ["O", "2d", "1/3", "2/3", 0.0918], ["O", "2d", "1/3", "2/3", 0.4132]], "relaxed_in": "r²SCAN+U (U = 2.5 eV on Fe and 1 eV on Cr)", "starting_structure": "a calculated one from the Open Quantum Materials Database"}, "ground_state": {"method": "r²SCAN+U", "program": "dft", "energy_above_hull_meV_per_atom": 8, "magnetic_order": "ferrimagnetic", "kind_of_order_is_decided_in_this_method": false}, "notes_on_the_results": {"notes": ["Where the gap without exact exchange is narrow or closed, as it is here, HSE06's electronic permittivity can be far off.", "The remaining notes are on the crystal's structure and ground state.", "The magnetic order is undecided, since the lowest states are too close to rank with confidence.", "The gap depends on the order: in r²SCAN+U and on the same k-points, another state, with a net moment of 3.0 μB per formula unit, has a gap that is 0.20 eV wider."]}, "run_times": {"this_property": ["HSE06 single point (8 atoms, 98 k-points, spin-polarised): 10 s on 16 vCPUs (Intel Xeon).", "HSE06 DFPT permittivity and Born charges with their ground state (8 atoms, 98 k-points, further k-points of its own for the field's response, spin-polarised): 1.9 min on 16 vCPUs (AMD EPYC).", "Together these used 34 vCPU-minutes."]}}